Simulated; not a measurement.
{"formula": "Ni9Al2Sn", "space_group": "P4/mmm", "property": "electric field gradients and quadrupole couplings", "method": {"name": "r²SCAN", "program": "our DFT code", "known_error": "In our tests on 74 crystals, none a known magnet or with a U, 83 quadrupole couplings lay typically 10% from the measured ones, but small ones can be far off, and in four salts with nearly degenerate d orbitals Fe's Mössbauer splittings were mostly 1.6 to 3 times too large."}, "notes": ["The gradients are for atoms at rest. Vzz is the tensor's principal value of largest size. A coupling is the size of eQVzz/h, for the isotope's tabulated quadrupole moment Q (Stone, IAEA, INDC(NDS)-0833, 2021). A site's number counts its element's sites in the structure's order.", "Spin–orbit coupling is left out, which can move the gradients at and beside Sn. In our tests it moved some heavy elements' by next to nothing, and Bi's in Bi₂Se₃ by over half.", "The gradient at Ni1, Ni2, Ni3 and Ni4 is less sure than the known error says. In our repeats of gradients over 0.3 × 10²¹ V/m² that passed our other checks, our DFT code's and VASP's sizes differed by over a quarter at 17 of 48 sites of Ni and 12 of 44 of Ir, against 4% of all others.", "The gradients are those of the magnetic state, whose order, uneven filling of the orbitals or slight distortion can give a site a gradient or an asymmetry that the structure's symmetry forbids. Where it makes a site's atoms differ, the largest is given. An NQR line leaves out the hyperfine field of that order, which would split it."], "caution": "Some of these results are doubtful; see the notes after them.", "structure": {"cell": {"a": 3.595, "c": 10.68}, "sites": [["Ni", "1a", 0, 0, 0], ["Ni", "2e", 0, 0.5, 0.5], ["Ni", "2g", 0, 0, 0.3385], ["Ni", "4i", 0, 0.5, 0.1787], ["Al", "2h", 0.5, 0.5, 0.3392], ["Sn", "1c", 0.5, 0.5, 0]], "relaxed_in": "r²SCAN", "starting_structure": "a calculated one from the Alexandria database"}, "values": {"sites": {"Ni1": {"Vzz_1e21_V_per_m2": -3.71, "asymmetry": 0.0, "isotope": "61Ni", "quadrupole_coupling_size_MHz": 14.5, "highest_NQR_line_MHz": 7.26}, "Ni2": {"Vzz_1e21_V_per_m2": -1.52, "asymmetry": 0.62, "isotope": "61Ni", "quadrupole_coupling_size_MHz": 5.94, "highest_NQR_line_MHz": 3.16}, "Ni3": {"Vzz_1e21_V_per_m2": -1.09, "asymmetry": 0.0, "isotope": "61Ni", "quadrupole_coupling_size_MHz": 4.27, "highest_NQR_line_MHz": 2.13}, "Ni4": {"Vzz_1e21_V_per_m2": -2.75, "asymmetry": 0.02, "isotope": "61Ni", "quadrupole_coupling_size_MHz": 10.8, "highest_NQR_line_MHz": 5.38}, "Al": {"Vzz_1e21_V_per_m2": 0.0}, "Sn": {"Vzz_1e21_V_per_m2": 2.76, "asymmetry": 0.0}}}, "ground_state": {"method": "r²SCAN", "program": "our DFT code", "energy_above_hull_meV_per_atom": 11, "magnetic_order": "ferromagnetic", "kind_of_order_is_decided_in_this_method": false}, "notes_on_the_results": {"notes": ["At Al, Vzz is under 0.005 in size, and is counted as zero.", "At Ni1, Ni2, Ni3, Ni4 and Sn, a coarser mesh of k-points may change the gradient by up to a quarter, or by 0.04 × 10²¹ V/m² where it is small.", "The remaining notes are on the crystal's structure and ground state.", "The magnetic order is undecided, since the lowest states are too close to rank with confidence. DFT often gives a metal weak moments that the real one lacks, so this one's may not be real."]}, "run_times": {"this_property": ["Our DFT code, r²SCAN single point with electric field gradients, 2 runs (12 atoms, spin-polarised): 31 s (600 k-points) and 53 s (1,296 k-points) on 16 vCPUs (AMD EPYC)."]}}